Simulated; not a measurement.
{"formula": "Rh2PtSn4", "space_group": "R-3m", "property": "plasma frequency and Fermi velocity", "method": {"name": "r²SCAN", "program": "The DFT code and BoltzTraP2 26.3.1", "known_error": "In our tests on 28 metals, its plasma frequencies missed the measured ones by 13% in the median and were mostly too high, most of all in the magnets Fe and FeSn, at 1.7 and 2.6 times the measured."}, "notes": ["BoltzTraP2 interpolated the bands from 438 irreducible k-points. The sums over the Fermi surface are at 300 K, without spin–orbit coupling. The plasma frequency is Drude's, unscreened. All electrons are taken to have one mean free path λ, which isn't calculated. Correlations that make electrons heavier are left out."], "structure": {"cell": {"a": 4.164, "c": 28.455}, "sites": [["Rh", "6c", 0, 0, 0.0976], ["Pt", "3a", 0, 0, 0], ["Sn", "6c", 0, 0, 0.1982], ["Sn", "6c", 0, 0, 0.3811]], "relaxed_in": "r²SCAN", "starting_structure": "a calculated one from the Alexandria database"}, "values": {"plasma_frequency_eV": 5.62, "rms_fermi_velocity_1e5_m_per_s": 8.24, "resistivity_times_mean_free_path_1e-16_ohm_m2": 13.4, "lowest_plasma_frequency_eV": 3.67, "highest_plasma_frequency_eV": 6.37, "resistivity_times_mean_free_path_along_best_axis_1e-16_ohm_m2": 10.5, "resistivity_times_mean_free_path_along_worst_axis_1e-16_ohm_m2": 31.0}, "ground_state": {"method": "r²SCAN", "program": "dft", "energy_above_hull_meV_per_atom": 33, "magnetic_order": "none"}, "notes_on_the_results": {"notes": ["The plasma frequency is 6.37 eV in the ab plane and 3.67 along c, with a root mean square of 5.62. On their own k-mesh, these sums have 0.36 states per eV and atom at the Fermi level.", "The resistivity times λ is 10.5 × 10⁻¹⁶ Ω m² in the ab plane and 31.0 along c, with a harmonic mean of 13.4."]}, "run_times": {"this_property": ["r²SCAN single point with band energies, 2 runs (7 atoms, 392 k-points): 15 s (bands at 66 k-points) and 20 s (bands at 169 k-points) on 4 vCPUs (AMD EPYC).", "r²SCAN single point with band energies, 3 runs (7 atoms, 392 k-points): from 8 s (bands at 320 k-points) to 14 s (bands at 438 k-points) on 16 vCPUs (AMD EPYC), summing to 33 s.", "BoltzTraP2, band interpolation and Boltzmann transport, 3 runs (7 atoms, 6 bands): from 8 s (169 irreducible k-points) to 10 s (438 irreducible k-points) on 4 vCPUs (Intel Xeon), summing to 27 s.", "Together these used 13 vCPU-minutes."]}}